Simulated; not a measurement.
{"step": "CHCHC(O)CHCHC* → CCHCHC(O)CHC* + H*", "face": "Mo(110)", "about": "Part of a network of reactions for the thermal atomic layer deposition of Mo on itself. The slab was cut from the crystal at rev-vdW-DF2's lattice (a = 3.149 Å), and is 6.7 Å thick, with its lowest 50% of atoms held. In rev-vdW-DF2's tests of this slab with Cl, CO and an adatom, a finer k-mesh than the energies' moved an energy of adsorption by up to 0.03 eV (1.5%), a wider cell (where the site was the same) by 0.02 eV (0.8%), and more held layers by 0.02 eV (0.9%), where the percentages are of those energies' mean size. ", "method": "Plane-wave PAW DFT in our DFT code. rev-vdW-DF2 made the structures and vibrations, from starts that learned potentials proposed, and r²SCAN+rVV10, optB88-vdW and RPBE are single points on those structures. optB88-vdW is close kin to rev-vdW-DF2, so their agreement shows little, and RPBE has no dispersion, so it binds large fragments too weakly. A star marks what is adsorbed. Each fragment is alone in its cell on a clean face, where a film that grows is crowded and rough. Energies are electronic, with no zero-point energy unless they say so. The slab is Mo64, with its lowest 32 atoms held, in a cell of 1.12 nm² by 25 Å, with a dipole correction. Its k-mesh is 2×2 shifted for structures and 3×3 for energies, which are extrapolated from a Gaussian smearing of 0.2 eV. Each energy had a search for lower electronic states. rev-vdW-DF2's also tested for a magnet, and the other methods have spin only where it found one. Wavenumbers are with the slab held still, so by the reduced mass the stretch of a bond to one of its atoms is too low, by up to about half where that atom is much the lighter. Reactants and products are each at their lowest found, and apart, from runs that aren't among those timed here. Atoms count as bonded within 1.22 times the sum of their covalent radii plus 0.1 Å, and hollows of different stacking aren't told apart.", "search": "The learned potential PET-MAD began 18 scans and 40 guesses with the bonds half made, and refined the lowest, which it also tried at 24 other places. Another learned potential climbed from 32 copies of the lowest tops. DFT tried 2 of the lowest paths, and a lower one may exist. Moves between sites and conformers are taken to be faster than the step. One calculator jumped between all these structures, which is the likely cause of any warning on its trajectory's energy.", "known_errors": ["Against 15 barriers of small molecules on Ru, Rh, Ir and NiAl, derived from measurements (three are those of functionals that match molecular beams, one of them RPBE), the mean absolute error was 0.41 eV (46% of the mean size) in rev-vdW-DF2, 0.50 (55%) in r²SCAN+rVV10, 0.35 (39%) in optB88-vdW and 0.16 (18%) in RPBE. On average rev-vdW-DF2 put the 7 from the gas 0.56 eV (77%) too low, the 5 splittings on the surface 0.29 eV (31%) too low and the 3 recombinations 0.28 eV (22%) too high. In rev-vdW-DF2, 29 differences between them of over 0.2 eV (0.87 on average) were 58% off, and 86% had the right sign. So rev-vdW-DF2 missed our pass mark (0.2 eV and 25%, with differences under 50% off and 85% right in sign). RPBE met it. Trends between faces are barely tested. No measured case had a halogen, a precursor or a large ligand, or was on Mo or a silicide.", "A random 162 steps were searched again on PET-MAD alone, about three times as hard and from another seed. In rev-vdW-DF2 its top was over 0.1 eV lower (about 14% of a typical barrier) in 24, and that much higher in 11. Only 10 of the lower ones were converged saddles that lead to the products, and those were at most 0.5 eV lower.", "As a test of the program alone, VASP made r²SCAN+rVV10 single points on the same structures for 1099 steps of smaller fragments without spin. Its barriers differed from our DFT code's by a mean 0.004 eV (0.6% of their mean size), and by at most 0.03."], "outcome": "The top is a saddle that was converged on DFT's forces, with a negative curvature along its mode. DFT relaxations from its two sides gave the structures before and after it. Those could stop at 0.05 eV/Å, so either may be a shelf and no true minimum.", "top_above_the_reactants_eV": {"rev-vdW-DF2": 0.74, "r²SCAN+rVV10": 0.76, "optB88-vdW": 0.77, "RPBE": 0.78, "range": "0.04 eV, 5% of their mean size (0.03 eV without RPBE)"}, "reaction_energy_eV": {"rev-vdW-DF2": -0.22, "r²SCAN+rVV10": -0.28, "optB88-vdW": -0.21, "RPBE": -0.19, "range": "0.09 eV, 40% of their mean size (0.07 eV without RPBE)", "signs": "agree"}, "rates": {"about": "By transition-state theory, at kT/h over the highest in free energy of the top and the two sides, with no tunnelling, diffusion or count of equivalent paths. Where two fragments meet, a constant is per site, and is to be multiplied by both coverages. The adsorbate's atoms vibrate harmonically on a rigid slab, with imaginary modes and those under 50 cm⁻¹ raised to that, which understates the entropy of what is loosely bound.", "°C": [200, 300, 400], "forward": {"rev-vdW-DF2_zero_point_change_to_the_top_eV": -0.14, "rev-vdW-DF2_prefactor_over_the_top_at_300_°C_per_s": "1.2e+13", "log10_rate_constant_per_s": {"rev-vdW-DF2": [6.7, 7.9, 8.7], "r²SCAN+rVV10": [6.5, 7.7, 8.5], "optB88-vdW": [6.3, 7.6, 8.4], "RPBE": [6.2, 7.4, 8.3], "range": [0.5, 0.5, 0.4], "range_without_RPBE": [0.4, 0.3, 0.3]}}, "backward": {"rev-vdW-DF2_zero_point_change_to_the_top_eV": -0.05, "rev-vdW-DF2_prefactor_over_the_top_at_300_°C_per_s": "1.4e+13", "log10_rate_constant_per_s": {"rev-vdW-DF2": [3.4, 5.2, 6.4], "r²SCAN+rVV10": [2.6, 4.5, 5.8], "optB88-vdW": [3.1, 5.0, 6.2], "RPBE": [3.2, 5.0, 6.3], "range": [0.8, 0.7, 0.6], "range_without_RPBE": [0.8, 0.7, 0.6]}}}, "in_rev-vdW-DF2": {"apart": {"CHCHC(O)CHCHC*": "C to 3 Mo (×2); C to 1 Mo (×2); C to 2 Mo (×2); O to 2 Mo", "CCHCHC(O)CHC*": "C to 3 Mo (×2); C to 1 Mo (×3); O to 2 Mo; C to 2 Mo", "H*": "H to 3 Mo"}, "along_the_path": {"before": {"eV_against_the_top_on_the_structures_mesh": -0.6, "parting_C10–H11_Å": 1.13, "bonded": "C to 3 Mo (×2); C to 2 Mo; C to 1 Mo (×3); O to 2 Mo; H to 1 Mo"}, "top": {"eV_against_the_top_on_the_structures_mesh": 0.0, "parting_C10–H11_Å": 1.57, "bonded": "C to 3 Mo (×2); C to 2 Mo; C to 1 Mo (×3); O to 2 Mo; H to 1 Mo"}, "after": {"eV_against_the_top_on_the_structures_mesh": -0.8, "parting_C10–H11_Å": 2.78, "bonded": "C to 3 Mo (×2); C to 2 Mo; C to 1 Mo (×3); O to 2 Mo; H to 3 Mo"}}, "at_the_top": {"bonds_to_the_slab_Å": {"C1–Mo(s)": [2.1, 2.16, 2.16], "C2–Mo(s)": [2.47, 2.64], "C4–Mo(s)": [2.32], "C6–Mo(s)": [2.51], "O7–Mo(s)": [2.09, 2.15], "C8–Mo(s)": [2.33], "C10–Mo(s)": [2.08, 2.16, 2.22], "H11–Mo(s)": [1.85]}, "own_bonds_Å": {"C1–C2": 1.43, "C2–C4": 1.46, "C4–C6": 1.42, "C6–O7": 1.37, "C6–C8": 1.47, "C8–C10": 1.43}, "bader_charge_e": -2.66, "bader_charges_e": {"C1": -0.82, "C2": -0.16, "C4": -0.16, "C6": 0.43, "O7": -1.1, "C8": -0.14, "C10": -0.72}, "work_function_eV": {"clean": 4.84, "with_it": 4.46}, "d_band_centre_of_the_bonded_atoms_when_clean_eV": -0.21, "largest_move_of_a_slab_atom_Å": 0.25, "wavenumbers_cm-1": "1095i 163 198 253 284 319 350 391 409 427 438 483 500 536 539 595 700 733 766 799 858 979 1116 1146 1170 1227 1301 1307 1426 1507 2958 3026 3078", "structure_Å": "C1 0.00 0.00 1.35; C2 0.53 -1.07 2.14; H3 -0.14 -1.70 2.74; C4 1.94 -1.34 2.42; H5 2.17 -2.24 3.00; C6 3.02 -0.47 2.12; O7 2.70 0.78 1.65; C8 4.46 -0.72 2.23; H9 4.83 -1.38 3.02; C10 5.26 0.15 1.43; H11 6.78 -0.19 1.58; Mo(s) 1.25 1.14 0.11; Mo(s) -1.49 0.99 0.14; Mo(s) -0.64 -1.58 0.02; Mo(s) 2.13 -1.74 0.14; Mo(s) 3.98 1.21 0.05; Mo(s) 4.82 -1.57 0.10; Mo(s) 6.66 0.95 0.13"}}, "run_times": ["a search for a fragment's poses with the learned potential PET-MAD (75 atoms): 641 s on 16 vCPUs (Intel Xeon).", "a search for a step's saddles with the learned potential PET-MAD (75 atoms): 448 s on 16 vCPUs (AMD EPYC).", "rev-vdW-DF2 search for a saddle and its ends in our DFT code, with the learned potential PET-MAD choosing the steps (75 atoms): 631 s on 16 vCPUs (AMD EPYC).", "rev-vdW-DF2 relaxation of a slab in our DFT code (64 atoms): 29 s on 16 vCPUs (AMD EPYC).", "rev-vdW-DF2 single point on a slab in our DFT code, with a search for lower electronic states, 3 runs (64 to 75 atoms): 20 to 352 s each on 16 vCPUs (AMD EPYC).", "r²SCAN+rVV10 single point on a slab in our DFT code, with a search for lower electronic states, 2 runs (64 to 75 atoms): 166 to 274 s each on 16 vCPUs (AMD EPYC, Intel Xeon).", "optB88-vdW single point on a slab in our DFT code, with a search for lower electronic states, 2 runs (64 to 75 atoms): 41 to 53 s each on 16 vCPUs (AMD EPYC).", "RPBE single point on a slab in our DFT code, with a search for lower electronic states, 2 runs (64 to 75 atoms): 45 to 48 s each on 16 vCPUs (AMD EPYC).", "searches for saddles and their ends with a learned potential, and not DFT (75 atoms): 14 s on one shared H100.", "rev-vdW-DF2 force constants of an adsorbate by finite differences in our DFT code, 2 runs (75 atoms): 557 to 2,031 s each on 16 vCPUs (AMD EPYC, Intel Xeon)."]}